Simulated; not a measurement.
{"property": "formation energy and charge levels of a defect in a 2D semiconductor or insulator", "host": "monolayer MoS₂ (2H)", "formula": "MoS2", "defect": "Re on a site of Mo beside an adatom of H", "symbol": "Re_Mo–H_ad", "series": ["Atoms on a site of Mo, beside an adatom of H, in monolayer MoS₂, with what is put in changing", "Monolayers with Re on the site of a cation beside H as an adatom, with the host changing"], "method": "Plane-wave PAW DFT in our DFT code, on a free-standing monolayer that repeats only in its plane, with no symmetry and no vibrations. r²SCAN+rVV10 made 120 rough relaxations in a cell of 48 sites at one k-point, from different sites, remade bonds, random moves and net spins, and from the lowest neutral shapes among 120 relaxations in the learned potential PET-MAD and in another. r²SCAN+rVV10 relaxed the lowest few at each charge in the main cell of 108 sites at Γ, and HSE06, which has no dispersion here, relaxed the lowest few of those, and each charge's shape at the next. r²SCAN+rVV10 also tried HSE06's lowest. rev-vdW-DF2 relaxed only r²SCAN+rVV10's lowest, or failing that HSE06's. Each of these three functionals has its own lattice, which is held. Forces were brought under 0.025 eV/Å. The charges from −2 to +2 were tried. The screened hybrid is a single point on HSE06's structure. It is r²SCAN with a share of exact exchange that follows the sheet's calculated screening, from 6% at short range to 100% at long range. Spin–orbit coupling is only in the values that name it, which are single points with any moment along the normal. Each listed charge's lowest state in the main cell was tested by our DFT code's search for lower electronic states. A charged cell is corrected to a lone defect by our own form of the dielectric-slab correction (after Komsa and others, Phys. Rev. X 4, 031044), with r²SCAN+rVV10's static polarisabilities and the far atoms' potentials.", "lab_check_and_known_error": "This kind missed its lab check for levels, sites and ionisation energies, and passed it for the type of doping. The levels were measured by tunnelling in Mo and W dichalcogenides on substrates, while these sheets are free, and are themselves uncertain by 0.1 to 0.35 eV. With spin–orbit shifts added, HSE06's one-electron levels missed 21 measured depths by 0.30 eV on average (14% of the gap, against a mark of 10%), mostly by being shallower, and ordered 87% of clearly different pairs rightly. Its charge transition levels missed 12 by 0.29 eV (15%), the screened hybrid's by 0.27 (14%), and both ordered only 55% rightly. HSE06 had the measured type of doping in 24 of 26 cases, and the site, shape or spin in 10 of 14, some of them measured on thicker crystals, and two hosts' ionisation energies missed by 3% on average. Before doubtful measurements were set aside those were 25 of 29, 10 of 15 and, for three hosts, 6%. No formation energy was checked against a measurement. In r²SCAN+rVV10, and mostly in Mo and W dichalcogenides, a cell about twice as large moved formation energies and levels by 0.02 eV on average (under 1% of the mean energy or gap), though a shallow carrier's can move by 0.2. In that functional VASP repeated 49 formation energies to 0.02 eV on average (0.7% of their mean size), and 99 levels to under 0.01 eV (0.3% of the gap). In 59 cases from across this kind, a search with three times the starts found an HSE06 state that was over 0.1 eV lower (4% of a typical gap) at 10 of 195 charges, by up to 0.85 eV, though at none in a Mo or W dichalcogenide.", "definitions": "A defect counts as named while its guests stay near their sites and no other atom leaves its own by most of a bond. Other defects of the same atoms, such as swaps, weren't searched in full. Charge transition levels are thermodynamic, between the lowest shapes and spins found at each charge, and include the weakly screened energy of charging a sheet in vacuum. Of the band gaps, only the screened hybrid's and G₀W₀'s have that energy too, so a level just beyond another method's edge (a negative depth) can be inside a free sheet's gap. The screened hybrid's depths can be a few tenths of an eV too large, as its gap is mostly wider than G₀W₀'s and lacks spin–orbit coupling. A substrate or a dielectric would narrow the gap, and make donors and acceptors shallower. A carrier spreads over the cell if its mean weight on the outer half of the atoms is over 60% of that on all. A charge that is only such a carrier isn't counted, and a method that doesn't hold a charge has no value for its levels. A defect that is positive at mid-gap acts as a donor, and one that is negative as an acceptor, while a neutral one may still be a deep trap. There two charges are given where a level lies within 0.1 eV, and a neutral defect's spread carrier counts as given up. The screening length is 2π times the in-plane polarisability. One-electron levels are Kohn–Sham eigenvalues above that method's valence band, aligned by the far atoms with no charge correction. They're among the ten bands on either side of the last filled one, less those that spread over the cell. Without spin or spin–orbit coupling each holds two electrons. HSE06's solid reservoirs have r²SCAN+rVV10's cells, which are scaled to its own minimum unless they hold layers, chains or molecules. In a limit that is rich in one of the host's elements, the monolayer sets the other's, and no further compound is considered. A method in which the monolayer is unstable against its elements has no such limits. Heights count from the bent sheet, and nearest atoms are in Å from the defect's middle, with z along the normal. Moments are Hirshfeld's. A small v is a vacancy.", "notes": ["HSE06 suits metals poorly, so its formation energies that rest on metallic Re are less sure, though the levels don't rest on that. In HSE06, r²SCAN+rVV10 and rev-vdW-DF2 that metal has a cohesion of about 6.8, 8.0 and 8.1 eV an atom.", "In HSE06 the level to the charge -1 lies well inside the conduction band, and isn't listed.", "In HSE06 the level to the charge -2 lies well inside the conduction band, and isn't listed."], "host_values": {"lattice_constants_Å": {"HSE06": [3.15], "r²SCAN+rVV10": [3.172], "rev-vdW-DF2": [3.17]}, "bonds_in_HSE06_Å": {"Mo–S": [2.39]}, "band_gap_eV": {"HSE06": 2.22, "screened hybrid": 2.75, "r²SCAN+rVV10": 1.77, "rev-vdW-DF2": 1.73, "r²SCAN+rVV10 with spin–orbit coupling": 1.73, "G₀W₀ from r²SCAN, on HSE06's structure": 2.49}, "valence_band_from_the_vacuum_eV": {"HSE06": -6.38, "screened hybrid": -6.66, "r²SCAN+rVV10": -6.16, "rev-vdW-DF2": -6.16, "r²SCAN+rVV10 with spin–orbit coupling": -6.12}, "static_screening_length_in_r²SCAN+rVV10_Å": 42.2, "formation_energy_eV_per_formula_unit": {"HSE06": -2.92, "r²SCAN+rVV10": -2.78, "rev-vdW-DF2": -2.68}}, "formation_energy_when_neutral_eV": {"from hcp Re, H₂ gas and bcc Mo": {"HSE06": 2.64, "r²SCAN+rVV10": 2.74, "rev-vdW-DF2": 2.65}, "on the two limits": "They are lower bounds, since a guest's own compounds with the host's elements may form first, which can raise them by several eV.", "Mo-rich, with Re from hcp Re and H from H₂ gas": {"HSE06": 2.64, "r²SCAN+rVV10": 2.74, "rev-vdW-DF2": 2.65}, "S-rich, with Re from hcp Re and H from H₂ gas": {"HSE06": -0.28, "r²SCAN+rVV10": -0.04, "rev-vdW-DF2": -0.03}}, "energy_to_part_it_into_its_two_neutral_defects_eV": {"HSE06": 0.86, "r²SCAN+rVV10": 0.78, "rev-vdW-DF2": 0.9}, "charge_with_the_Fermi_level_at_mid_gap": {"HSE06": "0", "screened hybrid": "0", "r²SCAN+rVV10": "0", "rev-vdW-DF2": "0"}, "charges_stable_within_the_gap": {"HSE06": [2, 1, 0], "screened hybrid": [2, 1, 0]}, "charge_transition_levels": [{"transition": "(+2/+1)", "from_the_vacuum_eV": {"HSE06": -6.14, "screened hybrid": -6.2, "r²SCAN+rVV10": -6.2, "rev-vdW-DF2": -6.23, "r²SCAN+rVV10 with spin–orbit coupling": -6.2}, "above_the_valence_band_eV": {"HSE06": 0.23, "screened hybrid": 0.46, "r²SCAN+rVV10": -0.04, "rev-vdW-DF2": -0.07, "r²SCAN+rVV10 with spin–orbit coupling": -0.08}, "below_the_conduction_band_eV": {"HSE06": 1.99, "screened hybrid": 2.3, "r²SCAN+rVV10": 1.8, "rev-vdW-DF2": 1.8, "r²SCAN+rVV10 with spin–orbit coupling": 1.81}}, {"transition": "(+1/0)", "from_the_vacuum_eV": {"HSE06": -5.64, "screened hybrid": -5.62, "r²SCAN+rVV10": -5.64, "rev-vdW-DF2": -5.77, "r²SCAN+rVV10 with spin–orbit coupling": -5.65}, "above_the_valence_band_eV": {"HSE06": 0.74, "screened hybrid": 1.04, "r²SCAN+rVV10": 0.52, "rev-vdW-DF2": 0.39, "r²SCAN+rVV10 with spin–orbit coupling": 0.48}, "below_the_conduction_band_eV": {"HSE06": 1.48, "screened hybrid": 1.72, "r²SCAN+rVV10": 1.25, "rev-vdW-DF2": 1.34, "r²SCAN+rVV10 with spin–orbit coupling": 1.25}}], "agreement_of_the_methods": "HSE06, r²SCAN+rVV10 and rev-vdW-DF2 agree on the sign of the formation energy from the elements, and span 0.10 eV, or 4% of the largest. HSE06, screened hybrid, r²SCAN+rVV10 and rev-vdW-DF2 agree on its charge at mid-gap. From the vacuum, the 4 functionals' (+2/+1) levels span 0.09 eV, or 4% of HSE06's gap. From the vacuum, the 4 functionals' (+1/0) levels span 0.15 eV, or 7% of HSE06's gap.", "states": [{"charge": 2, "method": "HSE06", "net_spin_μB": 0, "structure": "One Re lies 0.05 Å sideways from a site of Mo, with 6 S at 2.34 and 2.37 (×5) Å and 6 Mo at 3.12 (×2), 3.14 (×2) and 3.23 (×2) Å. One H lies 1.24 Å beyond the sheet's outer plane of atoms, in line with a site of S along the normal, with 1 S at 1.35 Å. The Re and the H are 3.26 Å apart.", "Bader_charges_e": ["Re +1.02", "H +0.13"], "one_electron_levels_in_the_gap_eV": {"HSE06": ["1.84: empty, 57% on Mo, 23% on S, 19% on Re", "2.01: empty, 65% on Mo, 25% on S, 10% on Re", "2.15 (×2): empty, 44% on Mo, 36% on S, 16% on Re"], "r²SCAN+rVV10 with spin–orbit coupling": ["1.30 (×2): empty", "1.42 (×2): empty", "1.56 (×2): empty", "1.66 (×2): empty"]}, "charge_correction_eV": 3.13, "nearest_atoms": ["Re 0.74 0.43 0.03", "H -0.74 -0.43 2.81", "S -0.86 -0.50 1.46", "S -0.86 -0.50 -1.47", "S 2.27 -0.49 -1.53", "S 0.71 2.21 -1.53", "S 0.72 2.23 1.56", "S 2.30 -0.50 1.56", "Mo 2.29 3.14 0.01", "Mo 3.86 0.41 0.01", "Mo -0.87 3.12 0.01", "Mo 2.27 -2.31 0.01", "Mo -2.49 0.43 0.03", "Mo -0.87 -2.38 0.03", "S -2.47 2.25 1.57", "S 0.72 -3.26 1.57", "S -4.05 -0.50 1.57", "S -2.46 -3.26 1.57"], "next_states_found": [{"higher_by_eV": {"HSE06": 0.26}, "net_spin_μB": 0, "structure": "One Re lies on a site of Mo, with 6 S at 2.37 Å and 6 Mo at 3.13 (×2) and 3.15 (×4) Å. One H lies 0.35 Å beyond the sheet's outer plane of atoms, with 1 S at 1.43 Å and 1 Mo at 1.96 Å. The Re and the H are 3.76 Å apart."}]}, {"charge": 1, "method": "HSE06", "net_spin_μB": 1, "structure": "One Re lies 0.09 Å along the normal and 0.07 Å sideways from a site of Mo, with 6 S at 2.34 (×3), 2.37 (×2) and 2.74 Å and 6 Mo at 3.10 (×2), 3.14 (×2) and 3.22 (×2) Å. One H lies 1.14 Å beyond the sheet's outer plane of atoms, leaning from its nearest atom, with 1 S at 1.37 Å. The Re and the H are 4.11 Å apart.", "largest_moments_μB": ["Re 0.64", "S 0.12", "H 0.07"], "Bader_charges_e": ["Re +0.98", "H +0.05"], "one_electron_levels_in_the_gap_eV": {"HSE06": ["0.08: up, filled, 39% on S, 29% on Re, 26% on Mo, 6% on H", "1.54: down, empty, 36% on S, 34% on Re, 22% on Mo, 8% on H"], "r²SCAN+rVV10 with spin–orbit coupling": ["0.16: filled", "0.99: empty"]}, "charge_correction_eV": 0.79, "nearest_atoms": ["Re 1.30 0.75 -0.07", "H -1.30 -0.75 2.74", "S -0.45 -0.26 1.78", "S -0.33 -0.19 -1.45", "S 1.24 2.55 -1.57", "S 2.83 -0.20 -1.57", "S 1.26 2.51 1.52", "S 2.80 -0.16 1.52", "S -1.94 -2.95 1.59", "S -3.53 -0.20 1.59", "Mo -0.34 -2.02 0.09", "Mo -1.92 0.71 0.09", "Mo 4.40 0.72 -0.02", "Mo 2.82 3.45 -0.02", "Mo -0.33 3.43 0.02", "Mo 2.80 -2.00 0.02", "S 1.26 -2.93 1.59", "S -1.91 2.56 1.59"], "next_states_found": [{"higher_by_eV": {"HSE06": 0.07}, "net_spin_μB": 1, "structure": "One Re lies on a site of Mo, with 6 S at 2.37 (×4), 2.38 and 2.41 Å and 6 Mo at 3.14 (×3), 3.16 (×2) and 3.22 Å. One H lies 1.09 Å beyond the sheet's outer plane of atoms, leaning from its nearest atom, with 1 S at 1.38 Å. The Re and the H are 3.02 Å apart."}, {"higher_by_eV": {"HSE06": 0.22}, "net_spin_μB": 1, "structure": "One Re lies 0.17 Å sideways from a site of Mo, with 6 S at 2.34 (×3), 2.38 (×2) and 2.40 Å and 6 Mo at 3.02, 3.05, 3.09, 3.24, 3.29 and 3.45 Å. One H lies 1.19 Å beyond the sheet's outer plane of atoms, in line with a site of S along the normal, with 1 S at 1.35 Å. The Re and the H are 3.27 Å apart."}]}, {"charge": 0, "method": "HSE06", "net_spin_μB": 0, "structure": "One Re lies 0.19 Å along the normal and 0.08 Å sideways from a site of Mo, with 6 S at 2.31, 2.33 (×2), 2.37 (×2) and 2.94 Å and 6 Mo at 3.09 (×2), 3.15 (×2) and 3.22 (×2) Å. One H lies 1.12 Å beyond the sheet's outer plane of atoms, leaning from its nearest atom, with 1 S at 1.38 Å. The Re and the H are 4.31 Å apart.", "Bader_charges_e": ["Re +0.92", "H -0.03"], "one_electron_levels_in_the_gap_eV": {"HSE06": ["0.68: filled, 40% on Re, 34% on S, 20% on Mo, 5% on H"], "r²SCAN+rVV10 with spin–orbit coupling": ["0.71 (×2): filled"]}, "nearest_atoms": ["Re 1.38 0.80 -0.17", "H -1.38 -0.80 2.73", "S -0.43 -0.25 1.89", "S 1.32 2.50 1.47", "S 2.83 -0.10 1.47", "S -0.27 -0.16 -1.47", "S 1.29 2.62 -1.62", "S 2.92 -0.19 -1.62", "S -1.87 -2.92 1.59", "S -3.46 -0.16 1.59", "Mo -0.28 -1.95 0.11", "Mo -1.82 0.74 0.11", "Mo 2.88 3.49 -0.06", "Mo 4.46 0.75 -0.06", "Mo -0.26 3.48 0.00", "Mo 2.89 -1.97 0.00", "Mo -3.42 -1.98 0.04", "S 1.35 -2.88 1.59", "S -1.82 2.61 1.59"], "next_states_found": [{"higher_by_eV": {"HSE06": 0.49}, "net_spin_μB": 0, "structure": "One Re lies 0.06 Å along the normal and 0.06 Å sideways from a site of Mo, with 6 S at 2.35, 2.37 (×3) and 2.41 (×2) Å and 6 Mo at 3.08, 3.11, 3.15, 3.17 (×2) and 3.23 Å. One H lies 1.08 Å beyond the sheet's outer plane of atoms, leaning from its nearest atom, with 1 S at 1.40 Å. The Re and the H are 2.99 Å apart."}]}], "lowest_neutral_shapes_of_the_search": [{"method": "r²SCAN+rVV10, roughly, in the small cell", "above_the_lowest_eV": 0.0, "net_spin_μB": 0, "structure": "One Re lies 0.19 Å along the normal and 0.08 Å sideways from a site of Mo, with 6 S at 2.32, 2.34 (×2), 2.38 (×2) and 2.95 Å and 6 Mo at 3.11 (×2), 3.17 (×2) and 3.24 (×2) Å. One H lies 1.13 Å beyond the sheet's outer plane of atoms, leaning from its nearest atom, with 1 S at 1.39 Å. The Re and the H are 4.33 Å apart."}, {"method": "r²SCAN+rVV10, roughly, in the small cell", "above_the_lowest_eV": 0.45, "net_spin_μB": 0, "structure": "One Re lies 0.22 Å along the normal and 0.11 Å sideways from a site of Mo, with 5 S at 2.31, 2.33 (×2) and 2.38 (×2) Å and 6 Mo at 3.09 (×2), 3.17 (×2) and 3.29 (×2) Å. From it, that site's other neighbours are 1 S at 3.31 Å. One H lies 2.15 Å along the normal and 0.97 Å sideways from a site of Mo, with 1 S at 1.34 Å. The Re and the H are 2.62 Å apart."}, {"method": "r²SCAN+rVV10, roughly, in the small cell", "above_the_lowest_eV": 0.46, "net_spin_μB": 0, "structure": "One Re lies 0.06 Å along the normal and 0.06 Å sideways from a site of Mo, with 6 S at 2.36, 2.38 (×3) and 2.42 (×2) Å and 6 Mo at 3.12 (×2), 3.17, 3.20 (×2) and 3.26 Å. One H lies 1.08 Å beyond the sheet's outer plane of atoms, leaning from its nearest atom, with 1 S at 1.41 Å. The Re and the H are 2.99 Å apart."}, {"method": "r²SCAN+rVV10, roughly, in the small cell", "above_the_lowest_eV": 0.89, "net_spin_μB": 2, "structure": "One Re lies 0.22 Å sideways from a site of Mo, with 6 S at 2.37 (×5) and 2.44 Å and 6 Mo at 3.00 (×2), 3.18, 3.21 and 3.48 (×2) Å. One H lies 1.16 Å beyond the sheet's outer plane of atoms, in line with a site of S along the normal, with 1 S at 1.36 Å. The Re and the H are 3.27 Å apart."}], "run_times": ["r²SCAN+rVV10 single point in our DFT code (48 atoms): 16 s on 4 vCPUs (AMD EPYC).", "r²SCAN+rVV10 rough relaxations of the search, up to eight in turn, in our DFT code, 20 runs (49 atoms): 81 to 1,810 s each on 4 vCPUs (AMD EPYC, Intel Xeon).", "relaxations with a learned potential, and not DFT (49 atoms): 10 s on one shared H100.", "relaxations with the learned potential PET-MAD, and not DFT (49 atoms): 162 s on 16 vCPUs (AMD EPYC).", "r²SCAN+rVV10 single point in our DFT code, 7 runs (108 to 109 atoms): 28 to 170 s each on 16 vCPUs (AMD EPYC, Intel Xeon).", "r²SCAN+rVV10 relaxation in our DFT code, 17 runs (109 atoms): 49 to 568 s each on 16 vCPUs (AMD EPYC, Intel Xeon).", "HSE06 single point in our DFT code (108 atoms): 13 s on one H200.", "HSE06 relaxation in our DFT code, 12 runs (109 atoms): 13 to 24 s each on one H200.", "HSE06 relaxation in our DFT code, 3 runs (109 atoms): 242 to 1,353 s each on 16 vCPUs (AMD EPYC, Intel Xeon).", "HSE06 search for a lower electronic state in our DFT code, 4 runs (109 atoms): 33 to 51 s each on one H200.", "r²SCAN+rVV10 search for a lower electronic state in our DFT code, 6 runs (109 atoms): 180 to 667 s each on 16 vCPUs (AMD EPYC, Intel Xeon).", "screened hybrid single point in our DFT code (108 atoms): 24 s on one H200.", "screened hybrid single point with a search for a lower electronic state in our DFT code, 4 runs (109 atoms): 36 to 111 s each on one H200.", "rev-vdW-DF2 single point in our DFT code (108 atoms): 30 s on 16 vCPUs (AMD EPYC).", "rev-vdW-DF2 relaxation with a search for a lower electronic state in our DFT code, 5 runs (109 atoms): 65 to 232 s each on 16 vCPUs (AMD EPYC, Intel Xeon).", "r²SCAN+rVV10 spin–orbit single point in our DFT code (108 atoms): 11 s on one H200.", "r²SCAN+rVV10 spin–orbit single point with a search for a lower electronic state in our DFT code, 4 runs (109 atoms): 15 to 33 s each on one H200.", "HSE06 search for a lower electronic state in our DFT code, 3 runs (109 atoms): 1,001 to 4,914 s each on 32 vCPUs (AMD EPYC 9755, Intel Xeon).", "screened hybrid single point with a search for a lower electronic state in our DFT code (109 atoms): 3,258 s on 32 vCPUs (Intel Xeon).", "r²SCAN+rVV10 spin–orbit single point with a search for a lower electronic state in our DFT code (109 atoms): 161 s on 32 vCPUs (AMD EPYC)."]}